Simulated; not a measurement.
{"formula": "Hf3Zr2In", "space_group": "Cmmm", "property": "electric field gradients and quadrupole couplings", "method": {"name": "r²SCAN", "program": "dft", "known_error": "In our tests on 74 crystals, 83 quadrupole couplings of various elements lay typically 10% from the measured ones, and within 25% four times in five, though small ones can be far off."}, "notes": ["The gradients are for atoms at rest. Vzz is the tensor's principal value of largest size. A coupling is the size of eQVzz/h, for the isotope's tabulated quadrupole moment Q (Stone, IAEA, INDC(NDS)-0833, 2021). A site's number counts its element's sites in the structure's order.", "Spin–orbit coupling is left out, which can move the gradients at and beside Hf and In. In our tests it moved some heavy elements' by next to nothing, and Bi's in Bi₂Se₃ by over half."], "caution": "Some of these results are doubtful; see the notes after them.", "structure": {"cell": {"a": 4.441, "b": 13.658, "c": 4.41}, "sites": [["Hf", "2a", 0, 0, 0], ["Hf", "4i", 0, 0.3333, 0], ["Zr", "4j", 0, 0.1663, 0.5], ["In", "2c", 0.5, 0, 0.5]], "relaxed_in": "r²SCAN", "starting_structure": "a calculated one from the Alexandria database"}, "values": {"sites": {"Hf1": {"Vzz_1e21_V_per_m2": -14.3, "asymmetry": 0.21, "isotope": "177Hf", "quadrupole_coupling_size_MHz": 1169, "highest_NQR_line_MHz": 249}, "Hf2": {"Vzz_1e21_V_per_m2": -6.52, "asymmetry": 0.12, "isotope": "177Hf", "quadrupole_coupling_size_MHz": 531, "highest_NQR_line_MHz": 114}, "Zr": {"Vzz_1e21_V_per_m2": 1.3, "asymmetry": 0.14, "isotope": "91Zr", "quadrupole_coupling_size_MHz": 5.52, "highest_NQR_line_MHz": 1.65}, "In": {"Vzz_1e21_V_per_m2": 4.63, "asymmetry": 0.17, "Vzz_axis": "along b", "isotope": "115In", "quadrupole_coupling_size_MHz": 86.4, "highest_NQR_line_MHz": 14.4}}}, "ground_state": {"method": "r²SCAN", "program": "dft", "energy_above_hull_meV_per_atom": 59, "magnetic_order": "none"}, "notes_on_the_results": {"notes": ["By Löwdin's projections, In's p orbital along the axis of Vzz holds 0.87 electrons, and the two across it 0.93 each on average. These counts move charge from anions to cations, so they compare only between sites with like neighbours, and to about 0.03 electron. In our tests an imbalance of under 0.2 electron followed the gradient poorly.", "At Hf1, Hf2 and Zr, a coarser mesh of k-points may change the gradient by up to a quarter, or by 0.04 × 10²¹ V/m² where it is small."]}, "run_times": {"this_property": ["r²SCAN single point with electric field gradients (6 atoms, 2,940 k-points): 20 s on 16 vCPUs (AMD EPYC).", "r²SCAN single point with electric field gradients (6 atoms, 1,350 k-points): 32 s on 4 vCPUs (AMD EPYC).", "r²SCAN single point (6 atoms, 648 k-points): 35 s on 4 vCPUs (Intel Xeon).", "Together these used 9.8 vCPU-minutes."]}}